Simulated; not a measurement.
{"series": "On CuCl₂(001), one Cu atom takes one CH₃COO after another", "what_changes": "their number", "about": "These values are gathered from the members' own records, and the series may have further members that aren't given here. A pair of members is compared in the methods that have both. The methods disagree on it if two put it in opposite orders, each by more than any stated margin, and it's otherwise too close to tell if one is within that margin. Signs are counted likewise. A percentage is null where the mean size is within the margin. Agreement between methods doesn't show that they're right.", "quantities": [{"quantity": "the energy to take up the last ligand from its acid, in eV", "methods_and_checks": ["A model of a step in thermal atomic layer etching. Materials and reagents are varied systematically, so this pair needn't be a known or workable etch. Each value is the energy of its equation's right side less the left, so a large positive one is a very unfavourable step. What isn't in square brackets is a gas. Each gas is the one written molecule, though some would condense or form dimers, as those of Al and Ga do strongly. Plane-wave PAW DFT, with no zero-point terms. Learned potentials proposed the structures, r²SCAN+rVV10 converged them, and any other method is a single point on those. RPBE has no dispersion term, so can put a state that dispersion binds, as it does a large adsorbed molecule, far too high. This sort missed our check against the temperatures at which chlorosilanes and TiCl₄ begin to etch fluoride powders, which tests only an order. Over 17 cases, the energy of an atom's whole removal from one flat face in r²SCAN+rVV10 put 28 of 38 like pairs (74%) in the measured order, where the mark was 75% and chance gives 50%. Those cases rest on seven slabs, and no other ligand or sort of surface was tested. With two or more ligands on the atom, one search alone can miss a far lower form. "], "members": [{"member": "1", "note": "[surface] + CH₃COOH → [Cu with 1 CH₃COO] + HCl. RPBE and rev-vdW-DF2 are less sure here.", "r²SCAN+rVV10": 0.5, "HSE06-D3(BJ)": 0.65, "rev-vdW-DF2": 0.6, "RPBE": 1.09}, {"member": "2", "note": "[Cu with 1 CH₃COO] + CH₃COOH → [Cu with 2 CH₃COO] + HCl. RPBE and rev-vdW-DF2 are less sure here.", "r²SCAN+rVV10": 0.41, "HSE06-D3(BJ)": 0.56, "rev-vdW-DF2": 0.53, "RPBE": 1.02}], "agreement": {"margin": 0.03, "all methods but RPBE": {"on_each_member's_sign": {"agree": 2, "disagree": 0}, "on_each_pair's_order": {"agree": 1, "disagree": 0}}, "all methods": {"on_each_member's_sign": {"agree": 2, "disagree": 0}, "on_each_pair's_order": {"agree": 1, "disagree": 0}}, "HSE06-D3(BJ) against r²SCAN+rVV10": {"on_each_member's_sign": {"agree": 2, "disagree": 0}, "on_each_pair's_order": {"agree": 1, "disagree": 0}, "mean_difference": 0.15, "mean_absolute_difference_as_percent_of_the_mean_size": 33.0, "mean_absolute_difference_in_changes_between_members_as_percent_of_their_mean_size": 0.0}, "rev-vdW-DF2 against r²SCAN+rVV10": {"on_each_member's_sign": {"agree": 2, "disagree": 0}, "on_each_pair's_order": {"agree": 1, "disagree": 0}, "mean_difference": 0.11, "mean_absolute_difference_as_percent_of_the_mean_size": 24.2, "mean_absolute_difference_in_changes_between_members_as_percent_of_their_mean_size": 22.2}, "RPBE against r²SCAN+rVV10": {"on_each_member's_sign": {"agree": 2, "disagree": 0}, "on_each_pair's_order": {"agree": 1, "disagree": 0}, "mean_difference": 0.6, "mean_absolute_difference_as_percent_of_the_mean_size": 131.9, "mean_absolute_difference_in_changes_between_members_as_percent_of_their_mean_size": 22.2}}}, {"quantity": "the energy for the atom to leave with its ligands, in eV", "methods_and_checks": ["A model of a step in thermal atomic layer etching. Materials and reagents are varied systematically, so this pair needn't be a known or workable etch. Each value is the energy of its equation's right side less the left, so a large positive one is a very unfavourable step. What isn't in square brackets is a gas. Each gas is the one written molecule, though some would condense or form dimers, as those of Al and Ga do strongly. Plane-wave PAW DFT, with no zero-point terms. Learned potentials proposed the structures, r²SCAN+rVV10 converged them, and any other method is a single point on those. RPBE has no dispersion term, so can put a state that dispersion binds, as it does a large adsorbed molecule, far too high. This sort missed our check against the temperatures at which chlorosilanes and TiCl₄ begin to etch fluoride powders, which tests only an order. Over 17 cases, the energy of an atom's whole removal from one flat face in r²SCAN+rVV10 put 28 of 38 like pairs (74%) in the measured order, where the mark was 75% and chance gives 50%. Those cases rest on seven slabs, and no other ligand or sort of surface was tested. With two or more ligands on the atom, one search alone can miss a far lower form. "], "members": [{"member": "1", "note": "[Cu with 1 CH₃COO] → [vacancy] + CuCl(CH₃COO). HSE06-D3(BJ), RPBE and rev-vdW-DF2 are less sure here.", "r²SCAN+rVV10": 3.01, "HSE06-D3(BJ)": 3.04, "rev-vdW-DF2": 2.28, "RPBE": 0.34}, {"member": "2", "note": "[Cu with 2 CH₃COO] → [vacancy] + Cu(CH₃COO)₂. HSE06-D3(BJ), RPBE and rev-vdW-DF2 are less sure here.", "r²SCAN+rVV10": 2.68, "HSE06-D3(BJ)": 2.6, "rev-vdW-DF2": 1.94, "RPBE": -0.38}], "agreement": {"margin": 0.03, "all methods but RPBE": {"on_each_member's_sign": {"agree": 2, "disagree": 0}, "on_each_pair's_order": {"agree": 1, "disagree": 0}}, "all methods": {"on_each_member's_sign": {"agree": 1, "disagree": 1}, "on_each_pair's_order": {"agree": 1, "disagree": 0}}, "HSE06-D3(BJ) against r²SCAN+rVV10": {"on_each_member's_sign": {"agree": 2, "disagree": 0}, "on_each_pair's_order": {"agree": 1, "disagree": 0}, "mean_difference": -0.025, "mean_absolute_difference_as_percent_of_the_mean_size": 1.9, "mean_absolute_difference_in_changes_between_members_as_percent_of_their_mean_size": 33.3}, "rev-vdW-DF2 against r²SCAN+rVV10": {"on_each_member's_sign": {"agree": 2, "disagree": 0}, "on_each_pair's_order": {"agree": 1, "disagree": 0}, "mean_difference": -0.735, "mean_absolute_difference_as_percent_of_the_mean_size": 25.8, "mean_absolute_difference_in_changes_between_members_as_percent_of_their_mean_size": 3.0}, "RPBE against r²SCAN+rVV10": {"on_each_member's_sign": {"agree": 1, "disagree": 1}, "on_each_pair's_order": {"agree": 1, "disagree": 0}, "mean_difference": -2.87, "mean_absolute_difference_as_percent_of_the_mean_size": 100.7, "mean_absolute_difference_in_changes_between_members_as_percent_of_their_mean_size": 118.2}}}, {"quantity": "the energy of the whole removal from this site, in eV", "methods_and_checks": ["A model of a step in thermal atomic layer etching. Materials and reagents are varied systematically, so this pair needn't be a known or workable etch. Each value is the energy of its equation's right side less the left, so a large positive one is a very unfavourable step. What isn't in square brackets is a gas. Each gas is the one written molecule, though some would condense or form dimers, as those of Al and Ga do strongly. Plane-wave PAW DFT, with no zero-point terms. Learned potentials proposed the structures, r²SCAN+rVV10 converged them, and any other method is a single point on those. RPBE has no dispersion term, so can put a state that dispersion binds, as it does a large adsorbed molecule, far too high. This sort missed our check against the temperatures at which chlorosilanes and TiCl₄ begin to etch fluoride powders, which tests only an order. Over 17 cases, the energy of an atom's whole removal from one flat face in r²SCAN+rVV10 put 28 of 38 like pairs (74%) in the measured order, where the mark was 75% and chance gives 50%. Those cases rest on seven slabs, and no other ligand or sort of surface was tested. With two or more ligands on the atom, one search alone can miss a far lower form. "], "members": [{"member": "1", "note": "[surface] + CH₃COOH → [vacancy] + CuCl(CH₃COO) + HCl. HSE06-D3(BJ), RPBE and rev-vdW-DF2 are less sure here.", "r²SCAN+rVV10": 3.51, "HSE06-D3(BJ)": 3.68, "rev-vdW-DF2": 2.88, "RPBE": 1.43}, {"member": "2", "note": "[surface] + 2 CH₃COOH → [vacancy] + Cu(CH₃COO)₂ + 2 HCl. HSE06-D3(BJ), RPBE and rev-vdW-DF2 are less sure here.", "r²SCAN+rVV10": 3.59, "HSE06-D3(BJ)": 3.81, "rev-vdW-DF2": 3.07, "RPBE": 1.73}], "agreement": {"margin": 0.03, "all methods but RPBE": {"on_each_member's_sign": {"agree": 2, "disagree": 0}, "on_each_pair's_order": {"agree": 1, "disagree": 0}}, "all methods": {"on_each_member's_sign": {"agree": 2, "disagree": 0}, "on_each_pair's_order": {"agree": 1, "disagree": 0}}, "HSE06-D3(BJ) against r²SCAN+rVV10": {"on_each_member's_sign": {"agree": 2, "disagree": 0}, "on_each_pair's_order": {"agree": 1, "disagree": 0}, "mean_difference": 0.195, "mean_absolute_difference_as_percent_of_the_mean_size": 5.5, "mean_absolute_difference_in_changes_between_members_as_percent_of_their_mean_size": 62.5}, "rev-vdW-DF2 against r²SCAN+rVV10": {"on_each_member's_sign": {"agree": 2, "disagree": 0}, "on_each_pair's_order": {"agree": 1, "disagree": 0}, "mean_difference": -0.575, "mean_absolute_difference_as_percent_of_the_mean_size": 16.2, "mean_absolute_difference_in_changes_between_members_as_percent_of_their_mean_size": 137.5}, "RPBE against r²SCAN+rVV10": {"on_each_member's_sign": {"agree": 2, "disagree": 0}, "on_each_pair's_order": {"agree": 1, "disagree": 0}, "mean_difference": -1.97, "mean_absolute_difference_as_percent_of_the_mean_size": 55.5, "mean_absolute_difference_in_changes_between_members_as_percent_of_their_mean_size": 275.0}}}, {"quantity": "the energy of the whole removal from the bulk crystal, in eV", "methods_and_checks": ["A model of a step in thermal atomic layer etching. Materials and reagents are varied systematically, so this pair needn't be a known or workable etch. Each value is the energy of its equation's right side less the left, so a large positive one is a very unfavourable step. What isn't in square brackets is a gas. Each gas is the one written molecule, though some would condense or form dimers, as those of Al and Ga do strongly. Plane-wave PAW DFT, with no zero-point terms. Learned potentials proposed the structures, r²SCAN+rVV10 converged them, and any other method is a single point on those. RPBE has no dispersion term, so can put a state that dispersion binds, as it does a large adsorbed molecule, far too high. This sort missed our check against the temperatures at which chlorosilanes and TiCl₄ begin to etch fluoride powders, which tests only an order. Over 17 cases, the energy of an atom's whole removal from one flat face in r²SCAN+rVV10 put 28 of 38 like pairs (74%) in the measured order, where the mark was 75% and chance gives 50%. Those cases rest on seven slabs, and no other ligand or sort of surface was tested. With two or more ligands on the atom, one search alone can miss a far lower form. "], "members": [{"member": "1", "note": "[Cu's share of the crystal] + CH₃COOH → CuCl(CH₃COO) + HCl.", "r²SCAN+rVV10": 1.95, "HSE06-D3(BJ)": 2.09, "rev-vdW-DF2": 1.65, "RPBE": 0.7}, {"member": "2", "note": "[Cu's share of the crystal] + 2 CH₃COOH → Cu(CH₃COO)₂ + 2 HCl.", "r²SCAN+rVV10": 2.04, "HSE06-D3(BJ)": 2.22, "rev-vdW-DF2": 1.84, "RPBE": 1.0}], "agreement": {"margin": 0.03, "all methods but RPBE": {"on_each_member's_sign": {"agree": 2, "disagree": 0}, "on_each_pair's_order": {"agree": 1, "disagree": 0}}, "all methods": {"on_each_member's_sign": {"agree": 2, "disagree": 0}, "on_each_pair's_order": {"agree": 1, "disagree": 0}}, "HSE06-D3(BJ) against r²SCAN+rVV10": {"on_each_member's_sign": {"agree": 2, "disagree": 0}, "on_each_pair's_order": {"agree": 1, "disagree": 0}, "mean_difference": 0.16, "mean_absolute_difference_as_percent_of_the_mean_size": 8.0, "mean_absolute_difference_in_changes_between_members_as_percent_of_their_mean_size": 44.4}, "rev-vdW-DF2 against r²SCAN+rVV10": {"on_each_member's_sign": {"agree": 2, "disagree": 0}, "on_each_pair's_order": {"agree": 1, "disagree": 0}, "mean_difference": -0.25, "mean_absolute_difference_as_percent_of_the_mean_size": 12.5, "mean_absolute_difference_in_changes_between_members_as_percent_of_their_mean_size": 111.1}, "RPBE against r²SCAN+rVV10": {"on_each_member's_sign": {"agree": 2, "disagree": 0}, "on_each_pair's_order": {"agree": 1, "disagree": 0}, "mean_difference": -1.15, "mean_absolute_difference_as_percent_of_the_mean_size": 57.4, "mean_absolute_difference_in_changes_between_members_as_percent_of_their_mean_size": 233.3}}}]}